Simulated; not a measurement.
{"formula": "Nb2CAs", "space_group": "P6_3/mmc", "property": "relaxed structure and ground state", "method": {"name": "AM05", "program": "VASP 6.6.1", "in_general": "The crystal is relaxed with density functional theory in VASP, a plane-wave PAW code, using AM05, a GGA functional, with spin. DFT starts from a learned potential's guess (PET-MAD or PET-OMat) where that lies near the starting structure, and from the starting structure too where the guess goes far. A few collinear magnetic orders are tried wherever a moment survives, and the relaxation keeps the starting symmetry unless such an order lowers it. All this is at 0 K, for perfectly ordered crystals, without zero-point energy, spin–orbit coupling, a Hubbard U or long-range dispersion forces. VASP gives the energies, forces and stresses, and our own optimiser moves the atoms and the cell, with the stress corrected for the finite cutoff."}, "values": {"volume_Å3_per_atom": 13.96, "density_g_per_cm3": 8.11, "band_gap_eV": 0.0, "magnetic_order": "none"}, "structure": {"cell": {"a": 3.29, "c": 11.91}, "sites": [["Nb", "4f", "1/3", "2/3", 0.5944], ["C", "2a", 0, 0, 0], ["As", "2c", "1/3", "2/3", 0.25]], "relaxed_in": "AM05", "starting_structure": "a calculated one from the Materials Project", "before_relaxation": {"space_group": "P6_3/mmc", "cell": {"a": 3.357, "c": 11.932}, "sites": [["Nb", "4f", "1/3", "2/3", 0.5947], ["C", "2a", 0, 0, 0], ["As", "2c", "1/3", "2/3", 0.25]]}}, "notes_on_the_results": {"notes": ["Relaxed Nb₂CAs: space group P6_3/mmc, 8 atoms in the primitive cell, 13.96 Å³ per atom, 8.11 g/cm³", "Neighbours: Nb has 3 C at 2.21 Å, 3 As at 2.65 Å and 9 Nb (3 at 2.94 and 6 at 3.29 Å) [NbC₃As₃ octahedron, angles 77 to 96°]. C has 6 Nb at 2.21 Å. As has 6 Nb at 2.65 Å.", "Elemental C couldn't be calculated in AM05, so there is no formation energy.", "Magnetism: no moments. No lower state came from starting with parallel spins.", "Band gap (AM05): none, so it is a metal. The density of states at the Fermi level, averaged over about 0.1 eV, is 0.39 per eV per atom."]}, "run_times": {"this_calculation": ["VASP, AM05 single point, 4 runs (8 atoms): from 23 s (300 k-points, light settings) to 62 s (72 k-points, spin-polarised, light settings) on 16 vCPUs, summing to 2.4 min.", "The learned potential PET-OMat, finite-difference Hessian to precondition DFT's relaxation, 2 runs (8 atoms): 11 s each on 4 vCPUs (AMD EPYC).", "VASP, AM05 relaxation, 2 runs (8 atoms): 1.9 min (243 k-points, 4 steps) and 3.4 min (576 k-points, 3 steps) on 16 vCPUs.", "VASP, AM05 single point with band energies (8 atoms, 576 k-points, bands at 108 k-points): 2.1 min on 16 vCPUs (Intel Xeon).", "Together these used 2.6 vCPU-hours."]}}